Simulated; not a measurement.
{"formula": "CaPtO3", "space_group": "Cmcm", "property": "relaxed structure and ground state", "method": {"name": "r²SCANh", "program": "dft", "in_general": "The crystal is relaxed with density functional theory in a plane-wave PAW code, using r²SCANh, a hybrid of r²SCAN with a tenth of exact exchange, with spin. DFT starts from a learned potential's guess (PET-MAD or PET-OMat) where that lies near the starting structure, and from the starting structure too where the guess goes far. A few collinear magnetic orders are tried wherever a moment survives, and the relaxation keeps the starting symmetry unless such an order lowers it. All this is at 0 K, for perfectly ordered crystals, without zero-point energy, spin–orbit coupling, a Hubbard U or long-range dispersion forces. Here r²SCAN relaxes each crystal first and searches its magnetic orders. r²SCANh then relaxes it again on a coarser k-mesh, and its energy is corrected to the usual mesh by the change that r²SCAN shows between the two. That leaves an error of about 2 meV per atom in an insulator, and up to 20 in a metal. Where both functionals give a crystal no moments and a gap of over 0.15 eV, and r²SCAN shows that the coarser mesh displaces its structure, that is corrected in the same way."}, "values": {"volume_Å3_per_atom": 11.31, "density_g_per_cm3": 8.31, "formation_energy_eV_per_atom": -1.787, "band_gap_eV": 2.69, "least_direct_gap_eV": 2.8, "magnetic_order": "none"}, "structure": {"cell": {"a": 3.124, "b": 9.893, "c": 7.322}, "sites": [["Ca", "4c", 0, 0.2499, 0.25], ["Pt", "4a", 0, 0, 0], ["O", "4c", 0, 0.9176, 0.25], ["O", "8f", 0, 0.3727, 0.5475]], "relaxed_in": "r²SCANh", "starting_structure": "a measured one from the Crystallography Open Database", "before_relaxation": {"space_group": "Cmcm", "cell": {"a": 3.126, "b": 9.92, "c": 7.351}, "sites": [["Ca", "4c", 0, 0.25, 0.25], ["Pt", "4a", 0, 0, 0], ["O", "4c", 0, 0.9253, 0.25], ["O", "8f", 0, 0.377, 0.5451]]}}, "measured": ["Measured at an unlisted temperature: a = 3.126 Å, b = 9.920 Å and c = 7.351 Å (Ohgushi et al., Physics and Chemistry of Minerals, 2008; COD 9010961). That crystal was made under high pressure. The relaxed volume is 0.7% smaller. In the measured cell, the relaxed fractional coordinates put every atom within 0.08 Å of its measured place."], "notes_on_the_results": {"notes": ["Relaxed CaPtO₃: space group Cmcm, 10 atoms in the primitive cell, 11.31 Å³ per atom, 8.31 g/cm³", "Neighbours: Ca has 8 O (2 at 2.28, 4 at 2.47 and 2 at 2.49 Å) [1 more O at 3.29 Å]. Pt has 6 O (2 at 2.00 and 4 at 2.04 Å) [PtO₆ octahedron, angles 80 to 100°]. O1 has 2 Pt at 2.00 Å (132° apart) and 2 Ca at 2.28 Å. O2 has 2 Pt at 2.04 Å (100° apart) and 3 Ca (2 at 2.47 and 1 at 2.49 Å). The shortest Ca–Pt distance is 3.08 Å, Ca–Ca 3.12 Å and Pt–Pt 3.12 Å.", "Formation energy: −1.787 eV per atom, from fcc Ca (space group Fm-3m), fcc Pt (space group Fm-3m, ferromagnetic in the lowest state that our search found in r²SCANh, unlike the real metal) and O₂ molecules.", "Magnetism: no moments.", "r²SCAN had relaxed the crystal to 11.42 Å³ per atom.", "Band gap (r²SCANh): 2.69 eV, indirect, from a point near k = (0, 0.35, 0) to a point near k = (0.34, 1, 0.3). The least direct gap is 2.80 eV, at a point near k = (0.33, 1, 0). On this structure r²SCAN's gap is 1.71 eV, from a point near k = (0.45, 1, 0) to a point near k = (0.34, 1, 0.3), and its least direct gap is 1.81 eV. Here k is in the reciprocal axes of the conventional cell."]}, "run_times": {"this_calculation": ["r²SCAN single point, 4 runs (10 atoms): from 5 s (48 k-points) to 12 s (400 k-points) on 4 vCPUs (AMD EPYC), summing to 36 s.", "r²SCAN relaxation (10 atoms, 96 k-points, 6 steps): 10 s on 4 vCPUs (AMD EPYC).", "r²SCANh relaxation (10 atoms, 48 k-points, 5 steps): 56 s on 16 vCPUs (AMD EPYC).", "r²SCAN single point with band energies, 2 runs (10 atoms, 96 k-points): 6 s (bands at 31 k-points) and 9 s (bands at 101 k-points) on 4 vCPUs (AMD EPYC).", "r²SCANh single point with band energies (10 atoms, 96 k-points, bands at 4 k-points): 21 s on 16 vCPUs (AMD EPYC).", "Together these used 25 vCPU-minutes."]}}